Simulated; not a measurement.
{"formula": "Sr4SeS3", "space_group": "P4/mmm", "property": "band gap", "method": {"name": "HSE06, without phonons or spin–orbit coupling, but for the values that name the coupling", "program": "dft", "known_error": "In our tests on 150 semiconductors to which it gave 1 to 4 eV, HSE06 missed the measured gap by 0.3 eV on average, and was up to about 1 eV too narrow in ionic ones."}, "notes": ["The change that spin–orbit coupling makes to the gap is from HSE06 made self-consistent with it.", "In our tests on 16 gaps under 4 eV, HSE06 with the coupling was 0.2 eV narrower than measured on average, and it can be 1 eV narrower in an ionic crystal."], "values": {"band_gap_eV": 3.26, "gap_type": "direct", "valence_top_at": "Γ", "conduction_bottom_at": "Γ", "least_direct_gap_eV": 3.26, "band_gap_with_spin_orbit_eV": 3.15, "least_direct_gap_with_spin_orbit_eV": 3.15}, "structure": {"cell": {"a": 4.297, "c": 12.145}, "sites": [["Sr", "1a", 0, 0, 0], ["Sr", "1b", 0, 0, 0.5], ["Sr", "2h", 0.5, 0.5, 0.2545], ["Se", "1c", 0.5, 0.5, 0], ["S", "1d", 0.5, 0.5, 0.5], ["S", "2g", 0, 0, 0.2519]], "relaxed_in": "r²SCAN+rVV10", "starting_structure": "a calculated one from the Open Quantum Materials Database"}, "ground_state": {"method": "r²SCAN+rVV10", "program": "dft", "energy_above_hull_meV_per_atom": 9, "band_gap_eV": 2.72, "magnetic_order": "none"}, "run_times": {"this_property": ["HSE06 single point with band energies (8 atoms, 50 k-points, bands at 2 k-points): 14 s on 16 vCPUs (AMD EPYC).", "r²SCAN+SOC single point with band energies (8 atoms, 32 k-points, with a search for the band edges over many further k-points): 10 s on 16 vCPUs (AMD EPYC).", "HSE06+SOC single point (8 atoms, 50 k-points): 70 s on 16 vCPUs (AMD EPYC).", "r²SCAN single point, 2 runs (8 atoms): 6 s (50 k-points) and 8 s (243 k-points) on 4 vCPUs (AMD EPYC).", "r²SCAN single point with band energies, 2 runs (8 atoms, 50 k-points): 7 s (bands at 8 k-points) and 9 s (bands at 40 k-points) on 4 vCPUs (AMD EPYC).", "Together these used 27 vCPU-minutes."]}}